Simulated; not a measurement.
{"material": "amorphous SiO₂/largely crystalline HfO₂ with an oxide layer of Ag", "family": "dipole layers between amorphous silica and largely crystalline hafnia", "design": {"dopant": "Ag", "codopant": null, "share": 50}, "added_cations_1e14_per_cm2": {"Ag": 7.26}, "method": "Learned potentials made this structure. NEP89 quenched the two films, and PET-MAD relaxed them, and then, with every mass set to 25 u, melted the middle of the stack at 5000 K, held it at 3200 K for 4.5 ps, cooled it to 1400 K in 9 ps and then to 100 K, and relaxed it. r²SCAN at 500 eV (PAW, Γ point, dipole correction) then relaxed it for up to 12 steps, towards 0.12 eV/Å. Atoms tagged 0 stayed where the potentials put them, and those tagged 2 moved as one body. The undoped stacks' and crystalline oxides' values were calculated beforehand in the DFT code, with the same PAW files. A threshold shift is the vacuum step of a blank, which is the same stack with a layer of HfO₂, less this stack's.", "check_against_measurements": "This method missed its check: for six elements, differences between mean shifts were 0.32 V off, where 0.25 was allowed and predicting no change gives 0.44. That supports a large change's direction, and not its size. The other quantities are unchecked. No measured shift was compared for Ag.", "limits": "There is no silicon channel, gate metal or fixed charge, and the layer was put at the interface by hand. The potentials have no explicit long-range electrostatics. PET-MAD's energies favour large dipoles more than r²SCAN's do, so it probably exaggerates differences between layers. The slab's free faces can set its gap. The melt's height is fixed by an assumed volume for each oxide, which the added thickness mostly repeats.", "note": "This is one small glass. Its step scatters from glass to glass by 0.6 to 1.2 V, depending on the layer, so only the mean of many is a prediction. A state's shares are as the DFT code divides it among the atoms, and another division would give other shares.", "zero_of_the_shifts": "The blank only adds HfO₂ to HfO₂, which should shift nothing, yet its vacuum step lies 0.26 ± 0.05 V from that of the stack with no layer, for an unknown cause. So the zero of these shifts is unsure by about that much, and those from the blank were mostly more negative than the measured ones.", "threshold_shift_of_all_cells_V": {"mean": -0.943, "standard_error": 0.082, "cells": 121, "mean_from_the_stack_with_no_layer": -0.669}, "r2SCAN": {"vacuum_step_hafnia_less_silica_eV": -0.706, "slab_gap_eV": 1.861, "highest_filled_state_shares": {"O": 0.47, "Si": 0.01, "Hf": 0.04, "Ag": 0.49}, "lowest_empty_state_shares": {"O": 0.41, "Si": 0.03, "Hf": 0.02, "Ag": 0.53}, "threshold_shift_V": -0.465, "largest_force_left_eV_per_angstrom": 0.086, "dopants": {"Ag": {"effective_coordination_number": 2.9, "oxygen_bond_angstrom": 2.291, "share_of_its_oxygens_on_Si": 0.59, "share_of_its_oxygens_on_Hf": 0.59}}, "Si_O_Si_bridges": 42, "oxygens_on_one_Si": 12, "O_O_bonds": 0}, "structure_from_the_learned_potentials": {"cell_angstrom": [10.5, 10.5, 28.0], "elements": "O O O O O Si Si O O O O O O O Si O O Si O O O Si Si Si Si O O Si O O O Si O Si O O O O O O O Si O O O Si O Si O O Si Si O O Si O Si O O Si Si O O O Si O Si O O Si O Si Hf Hf Hf Hf Hf O O O O Hf O O Hf O Hf Hf Hf O O O O Hf O Hf O O O O O O O O O O O O O O O Hf Hf O Hf O Hf O O O Hf O Hf O O O O Hf O Hf O Hf Hf Hf O O O O O O O O O Hf O Ag Ag Ag Ag O O Ag Ag Ag Ag O", "tags": "111011110011111000011110100010110000011011011000010000010010110001100001212121212122212122111222111222212211211212212212111122111111212212212211111111111111", "positions_angstrom": [[6.349, 6.676, 19.513], [2.604, 7.481, 10.108], [2.424, 4.836, 9.715], [6.349, 4.383, 5.488], [6.892, 8.931, 9.049], [3.077, 6.021, 10.672], [7.624, 6.738, 18.481], [4.757, 5.961, 10.823], [3.03, 7.819, 5.84], [0.044, 4.913, 8.219], [6.442, 0.689, 13.025], [2.111, 3.901, 16.86], [7.959, 10.027, 11.215], [6.676, 2.763, 9.422], [0.289, 0.539, 13.183], [4.617, 9.996, 6.009], [5.6, 1.878, 5.494], [1.66, 4.864, 8.275], [2.139, 3.711, 7.243], [2.404, 5.806, 12.105], [7.221, 7.397, 11.112], [7.737, 3.314, 10.445], [2.485, 8.787, 9.16], [7.954, 4.515, 5.752], [6.374, 6.108, 10.481], [3.749, 8.804, 8.189], [10.024, 2.492, 7.174], [2.183, 3.877, 5.622], [8.017, 2.265, 11.652], [4.959, 3.397, 7.568], [6.616, 9.99, 15.698], [0.874, 4.452, 15.84], [3.728, 3.622, 5.192], [8.817, 10.15, 5.888], [9.662, 0.844, 5.157], [1.021, 2.878, 5.026], [1.15, 9.013, 8.187], [9.914, 4.294, 16.551], [6.447, 6.332, 8.888], [2.187, 6.271, 7.68], [0.985, 0.682, 14.581], [1.102, 0.134, 10.924], [5.723, 0.973, 7.967], [9.365, 8.484, 9.642], [0.022, 0.257, 9.728], [6.803, 7.678, 8.039], [1.872, 5.429, 5.213], [10.202, 9.527, 8.671], [5.679, 7.827, 6.87], [0.678, 9.678, 12.244], [5.149, 3.364, 5.94], [10.038, 2.383, 5.546], [9.385, 9.998, 7.39], [8.171, 4.303, 7.368], [5.798, 0.552, 6.385], [4.167, 2.18, 9.913], [9.48, 3.697, 8.116], [8.848, 3.365, 5.006], [9.182, 0.654, 13.254], [4.233, 8.568, 6.675], [7.883, 8.7, 10.329], [9.153, 3.379, 9.66], [7.244, 10.468, 6.005], [8.555, 5.945, 5.236], [9.135, 7.288, 5.955], [2.45, 10.032, 10.255], [5.267, 2.324, 8.759], [8.223, 7.359, 7.314], [0.26, 7.228, 6.133], [1.817, 6.752, 6.168], [8.934, 8.699, 5.154], [7.86, 0.733, 12.297], [0.966, 1.337, 22.558], [5.433, 4.898, 18.96], [3.56, 3.087, 21.473], [0.017, 8.481, 18.778], [8.809, 6.587, 21.449], [7.102, 8.036, 17.672], [2.444, 4.836, 21.177], [3.866, 6.616, 19.242], [7.689, 4.838, 21.165], [5.057, 3.545, 15.896], [4.931, 3.091, 22.946], [7.373, 10.082, 22.983], [6.225, 1.336, 22.569], [4.212, 1.997, 17.044], [3.561, 6.589, 21.47], [2.318, 1.834, 15.813], [8.807, 10.087, 21.449], [2.118, 3.085, 22.994], [1.19, 1.807, 17.663], [7.385, 5.238, 17.865], [6.159, 10.352, 18.416], [6.226, 4.837, 22.566], [10.175, 3.087, 22.925], [0.97, 4.835, 22.56], [1.41, 5.534, 18.655], [3.686, 2.756, 14.641], [4.545, 5.059, 17.158], [4.97, 1.343, 20.987], [4.971, 8.337, 20.986], [7.374, 6.587, 22.98], [2.116, 6.588, 22.986], [3.901, 10.077, 19.353], [7.69, 8.336, 21.162], [10.218, 1.34, 20.968], [9.767, 3.081, 19.121], [3.224, 0.034, 15.669], [10.218, 8.341, 20.97], [6.231, 3.031, 18.784], [4.438, 8.505, 13.811], [6.227, 8.335, 22.564], [2.711, 6.408, 17.462], [7.374, 3.088, 22.982], [0.97, 8.338, 22.557], [8.85, 10.001, 19.318], [3.559, 10.09, 21.469], [4.93, 10.09, 22.941], [9.652, 9.124, 17.055], [2.115, 10.088, 22.99], [7.844, 9.988, 17.236], [1.588, 7.959, 17.66], [10.191, 1.027, 18.834], [8.694, 1.377, 17.388], [10.176, 6.588, 22.924], [4.93, 6.589, 22.946], [3.418, 3.148, 19.367], [5.139, 8.478, 18.855], [1.471, 5.968, 15.654], [4.757, 9.367, 15.513], [0.973, 10.095, 19.237], [1.46, 3.623, 18.784], [8.807, 3.088, 21.45], [4.877, 1.385, 18.817], [2.442, 1.34, 21.175], [10.218, 4.836, 20.972], [1.03, 3.359, 14.671], [2.445, 8.341, 21.176], [4.968, 4.842, 20.987], [5.525, 4.659, 14.213], [10.174, 10.093, 22.923], [7.689, 1.337, 21.171], [9.05, 6.872, 19.193], [8.358, 3.408, 17.431], [6.997, 3.094, 16.023], [2.384, 8.129, 13.109], [4.48, 3.611, 12.293], [6.849, 2.884, 13.733], [3.129, 5.281, 14.23], [4.322, 8.069, 17.027], [7.171, 4.765, 10.988], [5.014, 1.083, 11.493], [1.227, 9.216, 15.838], [5.384, 6.688, 13.91], [1.598, 3.679, 12.39], [0.992, 1.471, 11.914]]}, "structure_after_r2SCAN": {"cell_angstrom": [10.5, 10.5, 28.0], "elements": "O O O O O Si Si O O O O O O O Si O O Si O O O Si Si Si Si O O Si O O O Si O Si O O O O O O O Si O O O Si O Si O O Si Si O O Si O Si O O Si Si O O O Si O Si O O Si O Si Hf Hf Hf Hf Hf O O O O Hf O O Hf O Hf Hf Hf O O O O Hf O Hf O O O O O O O O O O O O O O O Hf Hf O Hf O Hf O O O Hf O Hf O O O O Hf O Hf O Hf Hf Hf O O O O O O O O O Hf O Ag Ag Ag Ag O O Ag Ag Ag Ag O", "tags": "111011110011111000011110100010110000011011011000010000010010110001100001212121212122212122111222111222212211211212212212111122111111212212212211111111111111", "positions_angstrom": [[6.233, 6.79, 19.5], [2.604, 7.483, 10.103], [2.433, 4.841, 9.705], [6.349, 4.383, 5.488], [6.888, 8.946, 9.027], [3.086, 6.024, 10.663], [7.497, 6.845, 18.456], [4.758, 5.976, 10.816], [3.03, 7.819, 5.84], [0.044, 4.913, 8.219], [6.366, 0.786, 12.999], [1.963, 4.028, 16.858], [7.893, 10.079, 11.2], [6.574, 2.788, 9.497], [0.221, 0.578, 13.16], [4.617, 9.996, 6.009], [5.6, 1.878, 5.494], [1.66, 4.864, 8.275], [2.139, 3.711, 7.243], [2.42, 5.804, 12.093], [7.195, 7.44, 11.105], [7.7, 3.338, 10.446], [2.484, 8.796, 9.168], [7.954, 4.515, 5.752], [6.371, 6.133, 10.486], [3.749, 8.804, 8.189], [10.024, 2.492, 7.174], [2.183, 3.877, 5.622], [8.001, 2.316, 11.668], [4.959, 3.397, 7.568], [6.512, 10.079, 15.659], [0.712, 4.549, 15.849], [3.728, 3.622, 5.192], [8.817, 10.15, 5.888], [9.662, 0.844, 5.157], [1.021, 2.878, 5.026], [1.15, 9.013, 8.187], [9.762, 4.403, 16.568], [6.448, 6.342, 8.89], [2.187, 6.271, 7.68], [0.91, 0.753, 14.561], [1.068, 0.152, 10.922], [5.723, 0.973, 7.967], [9.349, 8.51, 9.657], [0.009, 0.274, 9.707], [6.803, 7.678, 8.039], [1.872, 5.429, 5.213], [10.202, 9.527, 8.671], [5.679, 7.827, 6.87], [0.62, 9.704, 12.243], [5.149, 3.364, 5.94], [10.038, 2.383, 5.546], [9.385, 9.998, 7.39], [8.171, 4.303, 7.368], [5.798, 0.552, 6.385], [4.053, 2.093, 9.82], [9.48, 3.697, 8.116], [8.848, 3.365, 5.006], [9.113, 0.666, 13.247], [4.233, 8.568, 6.675], [7.859, 8.742, 10.326], [9.106, 3.35, 9.637], [7.244, 10.468, 6.005], [8.555, 5.945, 5.236], [9.135, 7.288, 5.955], [2.418, 10.029, 10.273], [5.216, 2.307, 8.755], [8.223, 7.359, 7.314], [0.26, 7.228, 6.133], [1.817, 6.752, 6.168], [8.934, 8.699, 5.154], [7.792, 0.781, 12.293], [0.854, 1.441, 22.527], [5.318, 5.014, 18.939], [3.449, 3.191, 21.442], [-0.096, 8.576, 18.745], [8.697, 6.691, 21.419], [6.98, 8.15, 17.658], [2.332, 4.94, 21.146], [3.747, 6.724, 19.211], [7.577, 4.942, 21.134], [4.956, 3.676, 15.885], [4.82, 3.195, 22.915], [7.262, 10.185, 22.952], [6.114, 1.439, 22.538], [4.076, 2.125, 17.016], [3.45, 6.693, 21.439], [2.208, 1.936, 15.817], [8.695, 10.191, 21.418], [2.006, 3.188, 22.963], [1.075, 1.925, 17.65], [7.25, 5.346, 17.846], [6.035, 10.47, 18.368], [6.114, 4.941, 22.535], [10.064, 3.19, 22.894], [0.858, 4.938, 22.529], [1.295, 5.659, 18.648], [3.536, 2.938, 14.643], [4.423, 5.171, 17.142], [4.859, 1.447, 20.957], [4.859, 8.441, 20.955], [7.263, 6.691, 22.95], [2.005, 6.691, 22.956], [3.789, 10.185, 19.318], [7.578, 8.44, 21.131], [10.106, 1.444, 20.937], [9.612, 3.184, 19.111], [3.166, 0.16, 15.617], [10.107, 8.445, 20.939], [6.122, 3.136, 18.729], [4.417, 8.663, 13.706], [6.116, 8.438, 22.534], [2.598, 6.521, 17.442], [7.262, 3.192, 22.952], [0.858, 8.442, 22.526], [8.735, 10.099, 19.28], [3.447, 10.194, 21.438], [4.818, 10.194, 22.91], [9.54, 9.218, 17.023], [2.003, 10.192, 22.959], [7.734, 10.09, 17.2], [1.484, 8.078, 17.615], [10.075, 1.126, 18.807], [8.566, 1.474, 17.367], [10.065, 6.692, 22.893], [4.818, 6.692, 22.915], [3.292, 3.257, 19.338], [5.03, 8.593, 18.823], [1.284, 6.074, 15.652], [4.664, 9.45, 15.467], [0.845, 10.194, 19.208], [1.322, 3.756, 18.789], [8.695, 3.192, 21.419], [4.745, 1.49, 18.782], [2.331, 1.443, 21.144], [10.106, 4.939, 20.941], [0.853, 3.435, 14.692], [2.333, 8.445, 21.146], [4.857, 4.946, 20.956], [5.444, 4.807, 14.247], [10.062, 10.197, 22.892], [7.578, 1.44, 21.14], [8.924, 6.978, 19.166], [8.202, 3.493, 17.434], [6.886, 3.186, 15.98], [2.335, 8.215, 13.134], [4.289, 3.636, 12.506], [6.822, 3.038, 13.68], [2.963, 5.564, 14.287], [4.216, 8.167, 16.989], [7.198, 4.809, 10.98], [4.939, 1.21, 11.489], [1.149, 9.246, 15.736], [5.271, 6.801, 13.845], [1.465, 3.765, 12.514], [0.931, 1.496, 11.895]]}, "run_times": ["melt and quench of 2 cells with the learned potential PET-MAD, 64 runs (156 atoms): 2,082 to 5,046 s each on 4 vCPUs (AMD EPYC, Intel Xeon).", "r²SCAN relaxation, 124 runs (156 atoms): 103 to 966 s each on 16 vCPUs (AMD EPYC, Intel Xeon).", "HSE06 single point, 4 runs (156 atoms): 426 to 676 s each on 16 vCPUs (AMD EPYC, Intel Xeon)."]}